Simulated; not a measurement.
{"formula": "SrPbGa4O8", "space_group": "Imm2", "property": "spin–orbit splittings at the band edges", "method": {"name": "r²SCAN with spin–orbit coupling", "program": "dft", "known_error": "In our tests on 11 semiconductors with no atom heavier than tellurium, r²SCAN's split-off energies were typically 5% under the measured ones (in Carrier and Wei, arXiv:cond-mat/0403409), while its gaps are usually too narrow, and its spin splittings have had only one test against measurement (Sakano et al., arXiv:1205.3005)."}, "notes": ["The bands, and so the gap, were made self-consistent with spin–orbit coupling, with no atom moved.", "Coordinates of k are in the reciprocal axes of the conventional cell.", "The remaining notes are on the crystal's structure and ground state.", "The gap in r²SCAN is typically 20 to 30% too narrow, by our tests.", "With spin–orbit coupling a gap in r²SCAN is usually too narrow, so it needn't be nearer the real one than the gap without."], "structure": {"cell": {"a": 8.288, "b": 9.277, "c": 5.232}, "sites": [["Sr", "2a", 0, 0, 0], ["Pb", "2b", 0, 0.5, 0.5016], ["Ga", "8e", 0.2106, 0.167, 0.522], ["O", "4c", 0.3045, 0, 0.6549], ["O", "4d", 0, 0.1689, 0.6268], ["O", "8e", 0.2145, 0.1672, 0.1712]], "relaxed_in": "r²SCAN", "starting_structure": "a calculated one, made by putting other elements into a structure from the Materials Project or the Crystallography Open Database and relaxing it with the learned potential PET-OMat"}, "values": {"r²SCAN_gap_without_the_coupling_eV": 3.91, "r²SCAN_gap_with_the_coupling_eV": 3.53, "valence_top_at": "zone-boundary point k = (0.5, 0.5, 0)", "conduction_bottom_at": "near k = (0, 0.67, 0)", "valence_spin_splitting_meV": 0, "valence_spin_splitting_coefficient_α_eV_Å": 0.06, "conduction_spin_splitting_meV": 230}, "ground_state": {"method": "r²SCAN", "program": "dft", "energy_above_hull_meV_per_atom": 29, "magnetic_order": "none"}, "notes_on_the_results": {"notes": ["Without the coupling, neither edge is a threefold level that lies clear of the other bands, so no split-off energy is given.", "Spins at the valence edge: the band's two branches lie within 1 meV of each other. Near the zone-boundary point k = (0.5, 0.5, 0) they part by 2αk, with a linear coefficient α of 0.06 eV Å roughly along [1 3 0], under 0.05 roughly along [3 −1 0], and next to nothing at right angles to both. The spins circle round the point at right angles to k, in Rashba's pattern. Their component along any one axis makes up at most 74% of their squared length, with each direction of k weighted by its splitting squared. The points that are equivalent to it, or nearly, have other axes, and over them all the share is 70%. Rashba's pattern makes up 94% of the spins' squared length, with the same weights.", "Spins at the conduction edge: the band's two branches lie 235 meV apart, with their spins along [1 0 0]. The edge is a valley away from the k-points at which time reversal makes them meet, so it has no linear coefficient. Of such points the band comes nearest to the edge at the zone-boundary point k = (0.5, 0.5, 0), 34 meV higher, near which its branches part by 2αk, with α of 0.54 eV Å roughly along [3 1 0] and 0.12 across it."]}, "run_times": {"this_property": ["r²SCAN+SOC single point with band energies (14 atoms, 45 k-points, with a search for the band edges over many further k-points): 54 s on 16 vCPUs (Intel Xeon)."]}}